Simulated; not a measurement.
{"formula": "Yb2SiS4", "space_group": "P2_1/m", "property": "band gap", "method": {"name": "HSE06, without phonons or spin–orbit coupling, but for the values that name the coupling", "program": "dft", "known_error": "In our tests on two compounds of divalent ytterbium, HSE06's gap without spin–orbit coupling was 0.3 and 0.85 eV narrower than the measured one."}, "notes": ["The change that spin–orbit coupling makes to the gap is from HSE06 made self-consistent with it.", "HSE06 puts ytterbium's filled 4f levels too high, so a gap that starts from them is too narrow, and far too narrow with the coupling.", "Coordinates of k are in the reciprocal axes of the conventional cell.", "The remaining notes are on the crystal's structure and ground state.", "r²SCAN binds trivalent Yb too weakly, by about 0.6 eV for each Yb atom beyond its usual error, and divalent YbCl₂ by 0.4, in our tests against measurement.", "r²SCAN puts ytterbium's filled 4f states too high, so the real gap may be much wider than r²SCAN's."], "caution": "The crystal's structure or ground state is in some doubt; see the notes after the results.", "structure": {"cell": {"a": 6.386, "b": 6.53, "c": 7.602, "beta": 107.46}, "sites": [["Yb", "2e", 0.2199, 0.25, 0.0538], ["Yb", "2e", 0.2515, 0.25, 0.563], ["Si", "2e", 0.7621, 0.25, 0.1939], ["S", "2e", 0.5718, 0.25, 0.3783], ["S", "2e", 0.5821, 0.25, 0.9119], ["S", "4f", 0.0118, 0.5015, 0.7463]], "relaxed_in": "r²SCAN", "starting_structure": "a calculated one from the Open Quantum Materials Database"}, "values": {"band_gap_eV": 1.99, "gap_type": "indirect, but nearly direct", "valence_top_at": "Γ", "conduction_bottom_at": "zone-boundary point k = (0.5, 0, 0)", "least_direct_gap_eV": 2.02, "least_direct_gap_at": "zone-boundary point k = (0.5, 0, 0)", "band_gap_with_spin_orbit_eV": 1.41, "least_direct_gap_with_spin_orbit_eV": 1.42}, "ground_state": {"method": "r²SCAN", "program": "dft", "energy_above_hull_meV_per_atom": 62, "band_gap_eV": 0.14, "band_gap_with_spin_orbit_eV": 0.0, "magnetic_order": "none"}, "notes_on_the_results": {"notes": ["The remaining notes are on the crystal's structure and ground state.", "Another structure of this formula, one built by analogy with a form of Ca₂SiS₄, in space group Pnma, lies 54 meV per atom below the crystal.", "Spin–orbit coupling takes the ground state's density of states at the Fermi level from 0.00 to 5.66 per eV per atom."]}, "run_times": {"this_property": ["HSE06 single point with band energies, 3 runs (14 atoms): from 64 s (18 k-points, bands at 7 k-points) to 2.3 min (48 k-points, bands at 5 k-points) on 16 vCPUs (AMD EPYC), summing to 4.9 min.", "HSE06+SOC single point with band energies (14 atoms, 30 k-points, bands at 1 k-point): 7.7 min on 32 vCPUs (Intel Xeon).", "Together these used 5.4 vCPU-hours."]}}